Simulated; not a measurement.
{"material": "Ca on N-terminated diamond(110)", "family": "contacts to diamond", "design": {"semiconductor": "diamond", "face": "(110)", "contact": "Ca", "termination": "N"}, "name": "Ca on N-terminated diamond(110)", "semiconductor": "diamond", "semiconductor_face": "(110)", "contact": "Ca", "contact_structure": "fcc", "contact_space_group": "Fm-3m", "spin": "none, so any magnetic order is left out", "terminating_element": "N", "segregated_element": null, "method": "Periodic cells of alternating semiconductor and contact, each with two interfaces and its own orientation of the contact, which takes the strain. The learned potential PET-MAD chose each cell's endings and arrangement. Our DFT code then relaxed all but the semiconductor's middle in r²SCAN (PAW, 480 eV). A barrier joins r²SCAN's Fermi level to the bulk's HSE06 band edges through the electrostatic potential in that middle, with spin–orbit coupling in the valence edge. It and the interface energy are means of the cell's two interfaces. The interface energy is against the bulk semiconductor and the strained contact, whose strain energy is the learned potential's, at the chemical potentials given, which are in the middle of any range that is left free, and against the pure element for any added atoms. That with no reservoir has each cell at the potentials that favour it least, of those that the two crystals allow. A relaxation has settled once its forces are under 0.12 eV/Å and the next step promises under 0.03 eV, or once they are under 0.35 eV/Å and two steps have gained under 0.03 eV.", "check_against_measurements": {"summary": "This method failed its comparison with measurements on such contacts. Against published hole barriers of 38 contacts on bare or terminated diamond, it was 0.62 eV off (root mean square), and 0.31 eV too high on average. The difference between two contacts or terminations was 0.66 eV off, which ties with the 0.67 eV of predicting none. Compounds and interface energies are unchecked. That comparison came before terminated faces were made to keep their order, and a rerun of most of those cases was no better. The calculated gap is 5.30 eV, against a measured 5.47 (as quoted by Baumann and Nemanich, Journal of Applied Physics 83, 2072, 1998). So these values are this method's, and aren't known to be a real contact's.", "properties": {}}, "notes": ["with one cell, the barrier is that of the arrangement found, and another search could give a different one", "every interface is clean and at 0 K; the search lets the outer 3 to 4 Å of each crystal mix, which for a reactive metal can take up most or all of the contact, as that may be only 11 Å thick", "the search is short and can miss the lowest arrangement, and the barriers have no image lowering or band bending", "the k-mesh is shifted to leave out the zone's centre, so states at a band's very edge aren't sampled; a negative barrier means that the Fermi level lies in the band, and its size is rough", "VASP supplied the band edges' small steps from the k-mesh to the true extrema, and the spin–orbit shift", "each face has one terminating atom for each of its outer atoms, and the search favoured arrangements that keep that layer on it under the contact"], "electron_barrier_eV": 1.8, "hole_barrier_eV": 3.49, "hse06_band_gap_eV": 5.3, "interface_energy_J_per_m2": 3.39, "interface_energy_with_no_reservoir_J_per_m2": 3.39, "values_are": "means over the cells", "cells_without_a_result": 0, "barrier_standard_error_eV": 0.17, "barrier_standard_error_is": "from the 0.17 eV by which such a contact's cells usually scatter", "chemical_potentials_against_the_elements_eV": {"C": 0.0, "Ca": 0.0}, "cells": [{"contact_face": "(111)", "contact_strains_percent": [4.4, -4.1], "area_angstrom2": 53.8, "formula": "C156Ca20N24", "electron_barrier_eV": 1.8, "hole_barrier_eV": 3.49, "interface_energy_J_per_m2": 3.39, "k_mesh": [4, 4, 1], "largest_force_eV_per_angstrom": 0.257, "relaxation_settled": true, "thickest_mixed_layer_angstrom": 0.0, "contact_atoms": 20, "contact_atoms_over_3.6_angstrom_from_the_semiconductors": 12, "structure_from_the_learned_potential": {"lattice_angstrom": [[0.0, 7.121, 0.0], [-7.553, 0.0, 0.0], [-1.952, 1.694, 34.028]], "species": ["Ca", "Ca", "Ca", "Ca", "N", "N", "N", "N", "N", "N", "N", "N", "N", "N", "N", "N", "C", "C", "C", "C", "C", "C", "C", "C", "C", "C", "C", "C", "C", "C", "C", "C", "C", "C", "C", "C", "C", "C", "C", "C", "C", "C", "C", "C", "C", "C", "C", "C", "C", "C", "C", "C", "C", "C", "C", "C", "C", "C", "C", "C", "C", "C", "C", "C", "C", "C", "C", "C", "C", "C", "C", "C", "C", "C", "C", "C", "C", "C", "C", "C", "C", "C", "C", "C", "C", "C", "C", "C", "C", "C", "C", "C", "C", "C", "C", "C", "C", "C", "C", "C", "C", "C", "C", "C", "C", "C", "C", "C", "C", "C", "C", "C", "C", "C", "C", "C", "C", "C", "C", "C", "C", "C", "C", "C", "C", "C", "C", "C", "C", "C", "C", "C", "C", "C", "C", "C", "C", "C", "C", "C", "C", "C", "C", "C", "C", "C", "C", "C", "C", "C", "C", "C", "C", "C", "C", "C", "C", "C", "C", "C", "C", "C", "C", "C", "C", "C", "C", "C", "C", "C", "C", "C", "N", "N", "N", "N", "N", "N", "N", "N", "N", "N", "N", "N", "Ca", "Ca", "Ca", "Ca", "Ca", "Ca", "Ca", "Ca", "Ca", "Ca", "Ca", "Ca", "Ca", "Ca", "Ca", "Ca"], "cartesian_positions_angstrom": [[-4.025, 3.665, -11.077], [-0.231, 4.36, -11.069], [-6.042, 0.112, -11.073], [-2.282, 0.792, -11.068], [-2.151, 2.957, -9.537], [-4.151, 1.489, -9.537], [-0.372, 6.522, -9.541], [-5.926, 5.054, -9.532], [-1.204, 1.953, -9.367], [-1.314, 5.513, -9.368], [-4.981, 6.06, -9.364], [-5.091, 2.502, -9.366], [-6.36, 1.779, -9.331], [-2.582, 6.234, -9.332], [-3.714, 5.339, -9.332], [-7.488, 2.678, -9.332], [-2.416, 3.614, -8.231], [-0.101, 0.053, -8.232], [-6.193, 4.395, -8.227], [-3.877, 0.834, -8.229], [-6.353, 0.851, -8.177], [-3.718, 4.412, -8.175], [-2.575, 0.038, -8.176], [-7.494, 3.601, -8.176], [-1.212, 4.535, -8.147], [-5.081, 7.037, -8.147], [-4.991, 3.477, -8.148], [-1.304, 0.974, -8.147], [-0.009, 6.246, -6.958], [-2.51, 2.686, -6.957], [-6.285, 5.327, -6.958], [-3.787, 1.766, -6.958], [-7.545, 2.69, -6.909], [-2.524, 6.253, -6.908], [-6.299, 1.762, -6.909], [-5.048, 6.2, -6.904], [-5.021, 2.641, -6.905], [-1.273, 1.814, -6.903], [-1.247, 5.373, -6.904], [-3.768, 5.323, -6.907], [0.003, 0.003, -5.671], [-2.519, 3.565, -5.673], [-3.775, 0.884, -5.673], [-6.298, 4.446, -5.673], [-5.036, 3.552, -5.658], [-5.037, 7.112, -5.657], [-1.258, 0.898, -5.659], [-7.55, 3.565, -5.654], [-2.52, 0.007, -5.652], [-6.296, 0.884, -5.655], [-1.256, 4.458, -5.658], [-3.774, 4.443, -5.655], [-2.517, 2.67, -4.413], [-3.776, 1.78, -4.411], [0.0, 6.228, -4.41], [-6.293, 5.34, -4.411], [-1.258, 1.78, -4.402], [-5.036, 2.667, -4.401], [-3.776, 5.338, -4.401], [-5.034, 6.229, -4.401], [-1.26, 5.34, -4.401], [-6.296, 1.778, -4.401], [-2.518, 6.231, -4.4], [-7.553, 2.67, -4.4], [0.0, 0.0, -3.147], [-1.259, 4.451, -3.147], [0.0, 3.561, -3.147], [-1.259, 0.89, -3.147], [-5.036, 0.0, -3.147], [-6.294, 4.451, -3.147], [-5.036, 3.561, -3.147], [-6.294, 0.89, -3.147], [-2.518, 0.0, -3.147], [-3.777, 4.451, -3.147], [-2.518, 3.561, -3.147], [-3.777, 0.89, -3.147], [-6.294, 1.78, -1.888], [0.0, 6.231, -1.888], [-6.294, 5.341, -1.888], [0.0, 2.67, -1.888], [-3.777, 1.78, -1.888], [-5.036, 6.231, -1.888], [-3.777, 5.341, -1.888], [-5.036, 2.67, -1.888], [-1.259, 1.78, -1.888], [-2.518, 6.231, -1.888], [-1.259, 5.341, -1.888], [-2.518, 2.67, -1.888], [-5.036, 3.561, -0.629], [-6.294, 0.89, -0.629], [-5.036, 0.0, -0.629], [-6.294, 4.451, -0.629], [-2.518, 3.561, -0.629], [-3.777, 0.89, -0.629], [-2.518, 0.0, -0.629], [-3.777, 4.451, -0.629], [0.0, 3.561, -0.629], [-1.259, 0.89, -0.629], [0.0, 0.0, -0.629], [-1.259, 4.451, -0.629], [-3.777, 5.341, 0.629], [-5.036, 2.67, 0.629], [-3.777, 1.78, 0.629], [-5.036, 6.231, 0.629], [-1.259, 5.341, 0.629], [-2.518, 2.67, 0.629], [-1.259, 1.78, 0.629], [-2.518, 6.231, 0.629], [-6.294, 5.341, 0.629], [-7.553, 2.67, 0.629], [-6.294, 1.78, 0.629], [-7.553, 6.231, 0.629], [-2.518, 0.0, 1.888], [-3.777, 4.451, 1.888], [-2.518, 3.561, 1.888], [-3.777, 0.89, 1.888], [0.0, 0.0, 1.888], [-1.259, 4.451, 1.888], [0.0, 3.561, 1.888], [-1.259, 0.89, 1.888], [-5.036, 0.0, 1.888], [-6.294, 4.451, 1.888], [-5.036, 3.561, 1.888], [-6.294, 0.89, 1.888], [-1.259, 1.78, 3.147], [-2.518, 6.231, 3.147], [-1.259, 5.341, 3.147], [-2.518, 2.67, 3.147], [-6.294, 1.78, 3.147], [-7.553, 6.231, 3.147], [-6.294, 5.341, 3.147], [-7.553, 2.67, 3.147], [-3.777, 1.78, 3.147], [-5.036, 6.231, 3.147], [-3.777, 5.341, 3.147], [-5.036, 2.67, 3.147], [-2.52, 3.568, 4.396], [-7.549, 0.005, 4.398], [-3.774, 0.885, 4.398], [-1.259, 4.459, 4.401], [-5.036, 3.552, 4.403], [-1.257, 0.896, 4.4], [-5.035, 7.113, 4.402], [-6.296, 4.446, 4.399], [-2.52, 0.005, 4.413], [-7.55, 3.566, 4.413], [-6.296, 0.887, 4.414], [-3.774, 4.448, 4.414], [-1.272, 5.373, 5.647], [-1.246, 1.811, 5.646], [-5.049, 2.638, 5.649], [-5.022, 6.2, 5.648], [-7.545, 6.25, 5.654], [-2.523, 2.692, 5.653], [-3.767, 1.761, 5.655], [-6.301, 5.321, 5.656], [-2.508, 6.245, 5.697], [-0.01, 2.684, 5.697], [-6.286, 1.767, 5.698], [-3.785, 5.327, 5.699], [-1.302, 4.535, 6.89], [-1.212, 0.975, 6.889], [-5.079, 3.477, 6.894], [-4.988, 7.036, 6.894], [-7.493, 0.039, 6.92], [-3.716, 0.851, 6.918], [-6.354, 4.412, 6.92], [-2.577, 3.601, 6.921], [-6.192, 0.838, 6.97], [-2.415, 0.056, 6.97], [-0.101, 3.613, 6.972], [-3.877, 4.4, 6.972], [-7.485, 6.236, 8.074], [-6.362, 5.342, 8.074], [-2.586, 2.676, 8.075], [-3.711, 1.78, 8.073], [-4.98, 2.498, 8.111], [-1.203, 5.517, 8.112], [-1.319, 1.955, 8.112], [-5.091, 6.062, 8.113], [-2.145, 6.52, 8.278], [-5.926, 1.497, 8.276], [-0.377, 2.957, 8.281], [-4.148, 5.057, 8.278], [-0.258, 0.785, 9.822], [-4.015, 0.106, 9.819], [-6.061, 3.663, 9.814], [-2.27, 4.35, 9.821], [-5.975, 6.219, 13.125], [-4.094, 2.68, 13.134], [-2.19, 6.289, 13.25], [-0.331, 2.706, 13.239], [-0.353, 4.87, 16.398], [-6.009, 1.274, 16.354], [-4.13, 4.861, 16.395], [-2.25, 1.338, 16.439], [-2.258, 3.51, 19.666], [-0.348, -0.093, 19.557], [-6.043, 3.448, 19.542], [-4.139, -0.069, 19.647]]}, "structure_relaxed_in_r2scan": {"lattice_angstrom": [[0.0, 7.121, 0.0], [-7.553, 0.0, 0.0], [-1.913, 1.8, 34.598]], "species": ["Ca", "Ca", "Ca", "Ca", "N", "N", "N", "N", "N", "N", "N", "N", "N", "N", "N", "N", "C", "C", "C", "C", "C", "C", "C", "C", "C", "C", "C", "C", "C", "C", "C", "C", "C", "C", "C", "C", "C", "C", "C", "C", "C", "C", "C", "C", "C", "C", "C", "C", "C", "C", "C", "C", "C", "C", "C", "C", "C", "C", "C", "C", "C", "C", "C", "C", "C", "C", "C", "C", "C", "C", "C", "C", "C", "C", "C", "C", "C", "C", "C", "C", "C", "C", "C", "C", "C", "C", "C", "C", "C", "C", "C", "C", "C", "C", "C", "C", "C", "C", "C", "C", "C", "C", "C", "C", "C", "C", "C", "C", "C", "C", "C", "C", "C", "C", "C", "C", "C", "C", "C", "C", "C", "C", "C", "C", "C", "C", "C", "C", "C", "C", "C", "C", "C", "C", "C", "C", "C", "C", "C", "C", "C", "C", "C", "C", "C", "C", "C", "C", "C", "C", "C", "C", "C", "C", "C", "C", "C", "C", "C", "C", "C", "C", "C", "C", "C", "C", "C", "C", "C", "C", "C", "C", "N", "N", "N", "N", "N", "N", "N", "N", "N", "N", "N", "N", "Ca", "Ca", "Ca", "Ca", "Ca", "Ca", "Ca", "Ca", "Ca", "Ca", "Ca", "Ca", "Ca", "Ca", "Ca", "Ca"], "cartesian_positions_angstrom": [[-4.031, 3.723, -11.195], [-0.248, 4.303, -11.179], [-6.024, 0.17, -11.194], [-2.253, 0.735, -11.18], [-2.165, 2.966, -9.532], [-4.128, 1.487, -9.536], [-0.351, 6.527, -9.534], [-5.942, 5.048, -9.535], [-1.23, 1.937, -9.387], [-1.288, 5.498, -9.389], [-5.008, 6.079, -9.392], [-5.064, 2.518, -9.394], [-6.357, 1.771, -9.347], [-2.582, 6.24, -9.346], [-3.714, 5.332, -9.347], [-7.489, 2.679, -9.346], [-2.41, 3.613, -8.245], [-0.108, 0.054, -8.245], [-6.188, 4.402, -8.248], [-3.883, 0.841, -8.248], [-6.35, 0.857, -8.185], [-3.721, 4.418, -8.185], [-2.572, 0.034, -8.185], [-7.499, 3.594, -8.185], [-1.209, 4.545, -8.171], [-5.086, 7.03, -8.172], [-4.983, 3.469, -8.173], [-1.31, 0.984, -8.171], [-0.008, 6.25, -6.96], [-2.509, 2.688, -6.96], [-6.285, 5.323, -6.96], [-3.787, 1.762, -6.959], [-7.545, 2.692, -6.916], [-2.524, 6.253, -6.914], [-6.301, 1.758, -6.916], [-5.052, 6.198, -6.914], [-5.02, 2.638, -6.914], [-1.274, 1.815, -6.913], [-1.241, 5.376, -6.913], [-3.77, 5.319, -6.915], [0.002, 0.007, -5.679], [-2.52, 3.568, -5.679], [-3.773, 0.885, -5.679], [-6.297, 4.445, -5.679], [-5.033, 3.552, -5.665], [-5.036, 7.113, -5.666], [-1.261, 0.901, -5.664], [-7.553, 3.564, -5.658], [-2.518, 0.004, -5.658], [-6.296, 0.887, -5.659], [-1.257, 4.462, -5.665], [-3.776, 4.447, -5.658], [-2.516, 2.671, -4.414], [-3.778, 1.782, -4.414], [-0.001, 6.231, -4.414], [-6.292, 5.343, -4.414], [-1.258, 1.781, -4.405], [-5.037, 2.672, -4.406], [-3.778, 5.342, -4.405], [-5.035, 6.233, -4.406], [-1.259, 5.342, -4.406], [-6.293, 1.781, -4.405], [-2.516, 6.23, -4.404], [-7.554, 2.67, -4.404], [0.0, 0.0, -3.147], [-1.259, 4.451, -3.147], [0.0, 3.561, -3.147], [-1.259, 0.89, -3.147], [-5.036, 0.0, -3.147], [-6.294, 4.451, -3.147], [-5.036, 3.561, -3.147], [-6.294, 0.89, -3.147], [-2.518, 0.0, -3.147], [-3.777, 4.451, -3.147], [-2.518, 3.561, -3.147], [-3.777, 0.89, -3.147], [-6.294, 1.78, -1.888], [0.0, 6.231, -1.888], [-6.294, 5.341, -1.888], [0.0, 2.67, -1.888], [-3.777, 1.78, -1.888], [-5.036, 6.231, -1.888], [-3.777, 5.341, -1.888], [-5.036, 2.67, -1.888], [-1.259, 1.78, -1.888], [-2.518, 6.231, -1.888], [-1.259, 5.341, -1.888], [-2.518, 2.67, -1.888], [-5.036, 3.561, -0.629], [-6.294, 0.89, -0.629], [-5.036, 0.0, -0.629], [-6.294, 4.451, -0.629], [-2.518, 3.561, -0.629], [-3.777, 0.89, -0.629], [-2.518, 0.0, -0.629], [-3.777, 4.451, -0.629], [0.0, 3.561, -0.629], [-1.259, 0.89, -0.629], [0.0, 0.0, -0.629], [-1.259, 4.451, -0.629], [-3.777, 5.341, 0.629], [-5.036, 2.67, 0.629], [-3.777, 1.78, 0.629], [-5.036, 6.231, 0.629], [-1.259, 5.341, 0.629], [-2.518, 2.67, 0.629], [-1.259, 1.78, 0.629], [-2.518, 6.231, 0.629], [-6.294, 5.341, 0.629], [-7.553, 2.67, 0.629], [-6.294, 1.78, 0.629], [-7.553, 6.231, 0.629], [-2.518, 0.0, 1.888], [-3.777, 4.451, 1.888], [-2.518, 3.561, 1.888], [-3.777, 0.89, 1.888], [0.0, 0.0, 1.888], [-1.259, 4.451, 1.888], [0.0, 3.561, 1.888], [-1.259, 0.89, 1.888], [-5.036, 0.0, 1.888], [-6.294, 4.451, 1.888], [-5.036, 3.561, 1.888], [-6.294, 0.89, 1.888], [-1.259, 1.78, 3.147], [-2.518, 6.231, 3.147], [-1.259, 5.341, 3.147], [-2.518, 2.67, 3.147], [-6.294, 1.78, 3.147], [-7.553, 6.231, 3.147], [-6.294, 5.341, 3.147], [-7.553, 2.67, 3.147], [-3.777, 1.78, 3.147], [-5.036, 6.231, 3.147], [-3.777, 5.341, 3.147], [-5.036, 2.67, 3.147], [-2.518, 3.565, 4.401], [-7.552, 0.004, 4.402], [-3.776, 0.888, 4.402], [-1.261, 4.461, 4.406], [-5.036, 3.553, 4.405], [-1.255, 0.9, 4.406], [-5.033, 7.114, 4.404], [-6.293, 4.448, 4.401], [-2.52, 0.008, 4.415], [-7.55, 3.569, 4.415], [-6.297, 0.885, 4.416], [-3.774, 4.446, 4.416], [-1.276, 5.375, 5.654], [-1.238, 1.814, 5.654], [-5.052, 2.637, 5.652], [-5.015, 6.199, 5.651], [-7.544, 6.25, 5.654], [-2.522, 2.69, 5.653], [-3.768, 1.76, 5.655], [-6.298, 5.32, 5.655], [-2.509, 6.251, 5.696], [-0.006, 2.69, 5.696], [-6.284, 1.76, 5.699], [-3.783, 5.322, 5.699], [-1.308, 4.541, 6.912], [-1.206, 0.981, 6.912], [-5.084, 3.467, 6.91], [-4.983, 7.027, 6.91], [-7.498, 0.031, 6.924], [-3.72, 0.854, 6.925], [-6.348, 4.415, 6.924], [-2.569, 3.591, 6.923], [-6.187, 0.837, 6.986], [-2.408, 0.046, 6.987], [-0.107, 3.607, 6.986], [-3.881, 4.397, 6.985], [-7.487, 6.238, 8.088], [-6.354, 5.328, 8.087], [-2.578, 2.677, 8.088], [-3.711, 1.768, 8.087], [-5.003, 2.516, 8.129], [-1.228, 5.491, 8.132], [-1.285, 1.93, 8.133], [-5.063, 6.077, 8.13], [-2.166, 6.52, 8.278], [-5.941, 1.486, 8.274], [-0.345, 2.959, 8.276], [-4.124, 5.048, 8.273], [-0.262, 0.724, 9.928], [-4.032, 0.152, 9.917], [-6.039, 3.709, 9.915], [-2.256, 4.289, 9.928], [-6.034, 6.149, 13.331], [-4.144, 2.63, 13.301], [-2.244, 6.206, 13.475], [-0.387, 2.688, 13.41], [-0.359, 4.847, 16.723], [-6.017, 1.211, 16.622], [-4.136, 4.842, 16.724], [-2.259, 1.265, 16.705], [-2.22, 3.551, 20.093], [-0.314, 0.036, 19.971], [-6.008, 3.497, 19.953], [-4.108, 0.086, 20.069]]}}], "run_times": ["structure search with the learned potential PET-MAD (200 atoms): 1,186 s on 16 vCPUs (AMD EPYC).", "r²SCAN relaxation in our DFT code (200 atoms): 597 s on 16 vCPUs (Intel Xeon).", "r²SCAN single point in our DFT code (200 atoms): 481 s on 16 vCPUs (Intel Xeon)."]}